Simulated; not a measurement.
{"formula": "TbMn6Sn6", "space_group": "P6/mmm", "property": "magnetic moments under pressure", "method": {"name": "r²SCAN, from cells of slightly less and more volume with the shape and atoms relaxed, at 0 K", "program": "our DFT code", "known_error": "In our tests of r²SCAN on three strongly magnetic metals, the net moment's fall with pressure was within 12% of the measured one in two of them, but three times too small in YFe₂, and in 29 crystals whose d ln m/d ln V was 1 or more, another meta-GGA found no magnetic order in half, and typically differed by a factor of two in the rest; none of those tests used our PAW files with 4f in the core."}, "notes": ["r²SCAN can give V, Cr or Mn moments that are too large, or that the real metal lacks, and may then make it far too soft. In one test, on ten metals in which a third or more of the atoms were of those elements and had at least 1 μB, three bulk moduli were 24 to 43% below the measured ones, and the rest within 18%.", "The values leave out spin–orbit coupling.", "The remaining notes are on the crystal's structure and ground state.", "Tb is calculated as trivalent, with its 4f electrons held in the core, so their moment and levels are left out. Its PAW file is pslibrary's, regenerated with an added f projector that was set by agreement with VASP.", "The ground state's values with spin–orbit coupling are our DFT code's without it, plus the changes that VASP finds in r²SCAN, since our DFT code can't add it with our PAW files that hold 4f electrons in the core.", "r²SCAN can give a metal moments that are too large, or that the real one lacks, and can choose the wrong order.", "r²SCAN's large moments on Mn made several metals' volumes over 5% too large in our tests."], "caution": "The crystal's structure or ground state is in some doubt; see the notes after the results.", "values": {"log_moment_slope_with_log_volume": 0.73, "hydrostatic_bulk_modulus_GPa": 57.4}, "structure": {"cell": {"a": 5.685, "c": 9.143}, "sites": [["Tb", "1a", 0, 0, 0], ["Mn", "6i", 0.5, 0, 0.2469], ["Sn", "2c", "1/3", "2/3", 0], ["Sn", "2d", "1/3", "2/3", 0.5], ["Sn", "2e", 0, 0, 0.3358]], "relaxed_in": "r²SCAN", "starting_structure": "a measured one from the Crystallography Open Database"}, "ground_state": {"method": "r²SCAN", "program": "our DFT code", "energy_above_hull_meV_per_atom": 5, "magnetic_order_without_4f_moments": "ferromagnetic", "kind_of_order_is_decided_in_this_method": false}, "notes_on_the_results": {"notes": ["With 2% less and more volume (steps of 0.02 in ln V), and the shape and atoms relaxed, in the same magnetic order, the pressure changes by +1.15 and −1.14 GPa, which is a bulk modulus of 57.4 GPa. Each 1% of volume changes a by 0.37% and c by 0.26%.", "The integral of the spin density's size, which is 1.94 μB per atom, changes by −1.58% when squeezed and by +1.36% when stretched, so d ln m/d ln V is 0.73. The net moment changes by −0.455 and +0.386 μB per formula unit.", "The remaining notes are on the crystal's structure and ground state.", "Its volume ends 7% larger than in the measured structure from which it began, which is beyond the usual error.", "The magnetic order is undecided, since the lowest states are too close to rank with confidence."]}, "run_times": {"this_property": ["Our DFT code, r²SCAN relaxation in a fixed cell, 5 runs (13 atoms, 486 k-points, spin-polarised): from 34 s (1 step) to 47 s (4 steps) on 16 vCPUs (AMD EPYC), summing to 3.3 min."]}}